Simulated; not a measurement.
{"formula": "K3BiSe3", "space_group": "P2_13", "property": "effective masses", "method": {"name": "r²SCAN+rVV10 without spin–orbit coupling or phonons, as the bare bands' conductivity masses, averaged over each edge's carriers at 300 K", "program": "The DFT code and BoltzTraP2 26.3.1"}, "notes": ["The distance to the next band is the least at one k-point, among the states within 0.1 eV of the edge.", "Spin–orbit coupling on its heavy atoms can change the masses markedly.", "Coordinates of k are in the reciprocal axes of the conventional cell.", "The remaining notes are on the crystal's structure and ground state.", "Without spin–orbit coupling, the gap in r²SCAN+rVV10 of a compound of Pb, Bi or Po can be far wider than the real one, as it is in PbTe and Bi₂Te₃.", "With spin–orbit coupling a gap in r²SCAN+rVV10 is usually too narrow, so it needn't be nearer the real one than the gap without."], "caution": "Some of these results are doubtful; see the notes after them.", "values": {"electron_mass_mₑ": 2.3, "electron_density_of_states_mass_mₑ": 7.0, "effective_density_of_conduction_states_at_300_K_per_cm3": 4.6e+20, "conduction_bottom_at": "near k = (0.44, 0, 0)", "distance_to_the_next_conduction_band_eV": 0.0, "hole_mass_mₑ": 7.5, "hole_density_of_states_mass_mₑ": 13, "effective_density_of_valence_states_at_300_K_per_cm3": 1.2e+21, "valence_top_at": "near k = (0.28, 0, 0)", "distance_to_the_next_valence_band_eV": 0.0}, "structure": {"cell": {"a": 9.685}, "sites": [["K", "4a", 0.0715, 0.0715, 0.0715], ["K", "4a", 0.3155, 0.3155, 0.3155], ["K", "4a", 0.8243, 0.8243, 0.8243], ["Bi", "4a", 0.538, 0.538, 0.538], ["Se", "12b", 0.0006, 0.2253, 0.3859]], "relaxed_in": "r²SCAN+rVV10", "starting_structure": "a measured one from the Crystallography Open Database"}, "ground_state": {"method": "r²SCAN+rVV10", "program": "dft", "energy_above_hull_meV_per_atom": 0, "magnetic_order": "none"}, "notes_on_the_results": {"notes": ["The remaining notes are on the crystal's structure and ground state.", "The ground state's band edges weren't searched for again with spin–orbit coupling, so its gap with that may be too wide."], "on_the_method": {"known_error": "We have no test on bands as narrow as its holes', whose masses depend strongly on the functional, and whose real carriers often hop as small polarons."}}, "run_times": {"this_property": ["r²SCAN+rVV10 single point with band energies, 7 runs (28 atoms, 3×3×3 k-mesh): from 13 s (bands at 2 k-points) to 5.0 min (bands at 320 k-points) on 16 vCPUs (AMD EPYC), summing to 15 min.", "BoltzTraP2, band interpolation and Boltzmann transport (28 atoms, 20 bands, 255 irreducible k-points): 5 s on 4 vCPUs (AMD EPYC).", "Together these used 4.0 vCPU-hours."]}}